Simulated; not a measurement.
{"formula": "BaCu2SiSeS3", "space_group": "P1", "property": "electronic permittivity and Born charges", "method": {"name": "HSE06 perturbation theory, with the ions held, on the structure from r²SCAN", "program": "dft", "known_error": "In our tests of HSE06 on 19 crystals without moments, the electronic permittivity was typically 2% from the measured one, and at worst 35% too low."}, "notes": ["The indices and the reflectance, at normal incidence, hold well below the gap and above the vibrations, and the polarisability is by Clausius and Mossotti's relation. A single permittivity is a mean over directions, and the single index and the reflectance follow from the mean electronic permittivity. The principal indices are listed lowest first, and the birefringence is their spread.", "Tensors have x along a and y in the plane of a and b, and a Born tensor is that of the atom at its site's listed position, with a row for each direction of the field. An element's sites are numbered in the structure's order.", "The structure's stability wasn't tested in HSE06.", "The remaining notes are on the crystal's structure and ground state.", "r²SCAN puts Cu's and Ag's filled d levels too high, so such a compound's gap is typically 0.6 to 1.1 eV too narrow, and can close."], "caution": "The crystal's structure or ground state is in some doubt; see the notes after the results.", "structure": {"cell": {"a": 6.054, "b": 6.127, "c": 6.465, "alpha": 62.36, "beta": 80.13, "gamma": 60.09}, "sites": [["Ba", "1a", 0, 0, 0], ["Cu", "1a", 0.2113, 0.6539, 0.5994], ["Cu", "1a", 0.763, 0.4903, 0.3891], ["Si", "1a", 0.4966, 0.017, 0.4874], ["Se", "1a", 0.5123, 0.6314, 0.8092], ["S", "1a", 0.1663, 0.3917, 0.4798], ["S", "1a", 0.4911, 0.9528, 0.1918], ["S", "1a", 0.8251, 0.0584, 0.5011]], "relaxed_in": "r²SCAN", "starting_structure": "a calculated one from the Open Quantum Materials Database"}, "values": {"electronic_permittivity": 5.26, "refractive_index": 2.29, "principal_refractive_indices": [2.14, 2.351, 2.382], "birefringence": 0.242, "reflectance_below_the_gap": 0.154, "electronic_polarisability_Å3_per_formula_unit": 25.7, "electronic_permittivity_tensor": [[5.52, -0.01, 0.06], [-0.01, 5.67, -0.05], [0.06, -0.05, 4.59]], "born_charges_e": [{"site": "Ba", "mean": 2.76, "tensor": [[2.68, -0.34, -0.04], [-0.34, 2.4, 0.01], [-0.11, 0.05, 3.2]]}, {"site": "Cu1", "mean": 0.61, "tensor": [[0.86, -0.07, 0.17], [-0.08, 0.71, -0.07], [0.14, -0.06, 0.27]]}, {"site": "Cu2", "mean": 0.68, "tensor": [[0.85, -0.11, 0.12], [-0.08, 0.77, 0.04], [0.08, 0.01, 0.4]]}, {"site": "Si", "mean": 2.79, "tensor": [[3.02, 0.02, -0.37], [0, 3.17, 0.14], [-0.17, 0.04, 2.19]]}, {"site": "Se", "mean": -1.68, "tensor": [[-1.45, 0.21, 0.32], [0.22, -1.91, 0.27], [0.1, 0.13, -1.66]]}, {"site": "S1", "mean": -1.69, "tensor": [[-1.56, 0.47, 0.07], [0.47, -2.28, 0.3], [0.13, 0.31, -1.22]]}, {"site": "S2", "mean": -1.81, "tensor": [[-2.0, -0.17, -0.08], [-0.13, -1.54, -0.52], [-0.03, -0.25, -1.91]]}, {"site": "S3", "mean": -1.67, "tensor": [[-2.41, -0.01, -0.19], [-0.07, -1.33, -0.17], [-0.16, -0.22, -1.27]]}]}, "ground_state": {"method": "r²SCAN", "program": "dft", "energy_above_hull_meV_per_atom": 36, "magnetic_order": "none"}, "notes_on_the_results": {"notes": ["The remaining notes are on the crystal's structure and ground state.", "The crystal's relaxation moved far from the starting structure."]}, "run_times": {"this_property": ["HSE06 single point (8 atoms, 3×3×3 k-mesh): 20 s on 16 vCPUs (Intel Xeon).", "HSE06 DFPT permittivity and Born charges with their ground state (8 atoms, 3×3×3 k-mesh, further k-points of its own for the field's response): 98 s on 16 vCPUs (Intel Xeon).", "Together these used 31 vCPU-minutes."]}}